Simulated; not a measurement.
{"title": "InCH₃(g) → InCH₃*, on InP(111)A-2×2", "sort": "adsorption of a growth species", "process": "epitaxy on InP from the vapour, or its doping, pretreatment or contamination", "equation": "InCH₃(g) → InCH₃*", "surface": "InP(111)A-2×2: one In vacancy in each 2×2 unit. It is clean. In the equation, * marks a group on the surface.", "molecules": ["monomethylindium"], "series": [{"series": "adsorption of a growth species, as the face changes (reaction: InCH₃(g) → InCH₃*; crystal: InP; cover: none)", "what_changes": "the face", "here": "(111)A-2×2"}, {"series": "adsorption of a growth species, as the reaction changes (crystal: InP; face: (111)A-2×2; cover: none)", "what_changes": "the reaction", "here": "InCH₃(g) → InCH₃*"}, {"series": "adsorption of a growth species, as the crystal changes (reaction: InCH₃(g) → InCH₃*; face: (111)A-2×2; cover: none)", "what_changes": "the crystal", "here": "InP"}], "method": {"slab": "The slab has 8 atomic layers, and was built at the bulk's r²SCAN+rVV10 lattice constants. Its lowest two layers are held, as is the underside's ending of H on three dangling bonds in four. The top's reconstruction and cover were chosen, and weren't tested against others. For this record DFT relaxed all but the 33 held atoms of the slab's 102 (In₄₅P₄₈H₉), in a periodic cell of 14.42 by 14.42 Å at 60° (1.80 nm²) that is 27.5 Å high.", "dft": "Plane-wave PAW DFT in our DFT code, with a cutoff of 510 eV (around which the plane waves fade out), a 2×2 mesh of k-points shifted from Γ by 0.5 and 0.5 of a step, Gaussian smearing of 0.02 eV and a dipole correction. Each gas is one molecule in a box, at the same cutoff. Structures were converged on r²SCAN+rVV10's own forces, to 0.03 eV/Å unless a doubt says otherwise, by our optimiser, in which a learned potential only chooses the next point. Each energy is then a single point with a search for lower electronic states, magnetic ones included. The values in HSE06-D3(BJ), rev-vdW-DF2, RPBE and ωB97M-V are such single points on r²SCAN+rVV10's structures, and not those methods' own minima or saddles. RPBE has no dispersion term, so can put a state that dispersion binds, as it does a large adsorbed molecule, far too high.", "search": "Where a state's sites or forms were searched, that was done with the potential PET-MAD (PET-MAD-S 1.6, learned from r²SCAN without spin), with D3(BJ) added. DFT relaxed the lowest few, and its lowest is given, passing over any that were seen to have split or swapped atoms. A lower form may exist."}, "known_errors": ["This sort of step hasn't been checked against measurements. Where 17 of our saddles' energies from the gas were set against experiments, mostly for small molecules on silicon and metals, r²SCAN+rVV10 was off by 0.38 eV on average (70% of their mean size), and too low in 16. On the same structures the error was 0.30 eV (55%) in rev-vdW-DF2, 0.28 eV (51%) in RPBE.", "On our structures, mostly of non-metals, VASP's single points repeated 133 of r²SCAN+rVV10's barriers to 0.008 eV on average (1% of their mean size), and 159 reaction energies to 0.012 eV (1%). A finer k-mesh moved such values by under 0.01 eV on average (under 1%), and by 0.17 eV at most.", "Energies are electronic ones, extrapolated to no smearing, with no zero-point, thermal or entropy terms and no spin–orbit coupling. They hold for this slab and coverage, and the slab's size wasn't varied for this case."], "values": [{"quantity": "adsorption energy", "definition": "The energy with the molecule in the lowest place that was found, less that of the surface and the molecule apart, so it's negative where it binds. No path from the gas was calculated.", "eV": {"r²SCAN+rVV10": -1.88, "HSE06-D3(BJ)": -1.98, "rev-vdW-DF2": -1.56, "RPBE": -0.99}, "agreement": "The slab's 3 methods with dispersion agree on the sign, and span 0.42 eV, or 22% of r²SCAN+rVV10's value. RPBE, without dispersion, has the same sign as r²SCAN+rVV10."}], "states": {"about": "All of these are r²SCAN+rVV10's, unless a key names another method. An atom's number is its place in the cell, and a bonded neighbour is any atom within about 1.3 times the sum of the covalent radii, which at a saddle can be a mere contact. A slab's gap and edges are those of the whole thin slab at its k-points, surface states and underside included, so they aren't the material's own. Those points omit Γ, so they can overstate even the slab's gap, and serve only to compare states. Where a molecule has no bound empty level, its LUMO is a state of its box. The dipole is the whole cell's, and is positive where its positive end is on top.", "each": [{"state": "the surface", "formula": "In₄₅P₄₈H₉", "forms_relaxed_by_dft": 1, "gap_eV": {"r²SCAN+rVV10": 1.5, "HSE06-D3(BJ)": 1.88}, "band_edges_from_the_vacuum_eV": {"r²SCAN+rVV10": {"highest_filled": -4.51, "lowest_empty": -3.01}, "HSE06-D3(BJ)": {"highest_filled": -4.69, "lowest_empty": -2.81}}, "dipole_e_Å": 0.15}, {"state": "InCH₃ in the gas", "formula": "InCH₃", "bonded_neighbours_Å": {"In1": "C2 2.23", "C2": "H4 1.09, H5 1.09, H3 1.09, In1 2.23"}, "bader_charges_e": {"In1": 0.51, "C2": -0.44}, "homo_lumo_gap_eV": {"r²SCAN+rVV10": 2.76, "HSE06-D3(BJ)": 3.22}}, {"state": "InCH₃ on the surface", "formula": "In₄₆P₄₈CH₁₂", "forms_relaxed_by_dft": 2, "bonded_neighbours_Å": {"In103": "C104 2.17, P11 2.53, P21 2.61, P13 2.62", "C104": "H107 1.09, H105 1.09, H106 1.09, In103 2.17"}, "bader_charges_e": {"In103": 1.07, "C104": -0.36}, "gap_eV": {"r²SCAN+rVV10": 1.0, "HSE06-D3(BJ)": 1.3}, "band_edges_from_the_vacuum_eV": {"r²SCAN+rVV10": {"highest_filled": -4.17, "lowest_empty": -3.16}, "HSE06-D3(BJ)": {"highest_filled": -4.25, "lowest_empty": -2.96}}, "dipole_e_Å": 0.0, "positions_Å": "P11 7.13 0.18 17.67; P13 10.74 2.06 17.64; P21 10.74 -2.01 17.59; In103 9.46 0.01 18.63; C104 9.73 -0.05 20.78; H105 9.29 -0.96 21.19; H106 10.80 -0.03 21.02; H107 9.25 0.81 21.24"}]}, "run_times": ["relaxations with the learned potential PET-MAD and D3(BJ) (107 atoms): 162 s on 8 vCPUs (Intel Xeon).", "r²SCAN+rVV10 relaxation in our DFT code, with the learned potential PET-MAD choosing the steps, 3 runs (102 to 107 atoms): 282 to 814 s each on 16 vCPUs (AMD EPYC, Intel Xeon).", "r²SCAN+rVV10 single point in our DFT code, with a search for lower electronic states, 3 runs (102 to 107 atoms): 218 to 650 s each on 16 vCPUs (AMD EPYC, Intel Xeon).", "rev-vdW-DF2 single point in our DFT code, with a search for lower electronic states, 2 runs (102 to 107 atoms): 242 to 577 s each on 16 vCPUs (Intel Xeon).", "RPBE single point in our DFT code, with a search for lower electronic states, 2 runs (102 to 107 atoms): 153 to 186 s each on 16 vCPUs (AMD EPYC, Intel Xeon).", "HSE06-D3(BJ) single point in our DFT code, with a search for lower electronic states (102 atoms): 1,907 s on 16 vCPUs (Intel Xeon).", "a run of our DFT code that needed more memory (102 atoms): 1,858 s on 16 vCPUs (Intel Xeon).", "ωB97M-V single point in our DFT code, with a search for lower electronic states (102 atoms): 92 s on one H100.", "r²SCAN+rVV10 relaxation of a molecule in our DFT code, with the learned potential PET-MAD choosing the steps (5 atoms): 15 s on 8 vCPUs (AMD EPYC).", "r²SCAN+rVV10 single point of a molecule in our DFT code, with a search for lower electronic states (5 atoms): 22 s on 8 vCPUs (AMD EPYC).", "rev-vdW-DF2 single point of a molecule in our DFT code, with a search for lower electronic states (5 atoms): 11 s on 8 vCPUs (AMD EPYC).", "RPBE single point of a molecule in our DFT code, with a search for lower electronic states (5 atoms): 6 s on 8 vCPUs (AMD EPYC).", "HSE06-D3(BJ) single point of a molecule in our DFT code, with a search for lower electronic states (5 atoms): 13 s on 8 vCPUs (AMD EPYC).", "ωB97M-V single point of a molecule in our DFT code, with a search for lower electronic states (5 atoms): 35 s on 8 vCPUs (AMD EPYC).", "HSE06-D3(BJ) single point in our DFT code, with a search for lower electronic states (107 atoms): 32 s on one H100."]}